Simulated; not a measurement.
{"formula": "Ba3B2S6", "space_group": "C2/c", "property": "relaxed structure and formation energy", "method": {"name": "r²SCAN+rVV10", "program": "dft", "known_error": "On compounds with a large volume per atom in our tests, it missed measured formation enthalpies by 0.06 eV per atom and volumes by 1.7% on average. Its competing phases and elements may have used any of our builds. Put on one zero, their energies agreed within 0.13 meV per atom in nine of ten, but about one magnetic run in fifty ended in another state."}, "notes": ["A learned potential took the relaxation's first steps, and DFT finished it. No distortion of lower symmetry was looked for, except any that an order of spins or orbitals brings, so the crystal may be unstable against one.", "The hull is built from a list of measured and predicted phases of these elements, in the same method. Most of those were relaxed by a learned potential and then loosely by DFT, which in a few left the potential's cell as it was.", "A label such as Ba1 counts that element's sites, in the structure's order.", "The formation energy is relative to bcc Ba, α-rhombohedral B and orthorhombic S₈.", "Our list of phases has no other structure of this formula, so none was compared.", "The gap in r²SCAN+rVV10 is typically 20 to 30% too narrow, by our tests."], "values": {"formation_energy_eV_per_atom": -1.675, "energy_above_hull_meV_per_atom": 11, "cohesive_energy_eV_per_atom": 5.11, "band_gap_eV": 2.42, "gap_is_direct": false, "least_direct_gap_eV": 2.44, "density_g_per_cm3": 3.6, "volume_Å3_per_atom": 26.24, "magnetic_order": "none", "dimensions_of_bonding": 3, "is_polar": false, "nearest_neighbours_Å": {"B–S": 1.82, "Ba–S": 3.17}, "neighbours": {"Ba1": "8 S at 3.22 to 3.35 Å", "Ba2": "8 S at 3.17 to 3.28 Å", "B": "3 S (1 at 1.82, 1 at 1.83 and 1 at 1.84 Å)", "S1": "1 B at 1.84 Å and 4 Ba (1 at 3.18, 2 at 3.22 and 1 at 3.28 Å)", "S2": "1 B at 1.83 Å and 4 Ba (2 at 3.24, 1 at 3.25 and 1 at 3.28 Å)", "S3": "1 B at 1.82 Å and 4 Ba at 3.17 to 3.35 Å"}, "shortest_distances_of_other_pairs_Å": {"Ba–B": 3.51}, "lowest_mixture_of_other_formulas": [{"formula": "Ba7B4S13", "space_group": "C2/c", "share_of_atoms": 0.873, "formation_energy_eV_per_atom": -1.761, "structure_is_from": "the Materials Project"}, {"formula": "BaB2S4", "space_group": "Cc", "share_of_atoms": 0.127, "formation_energy_eV_per_atom": -1.165, "structure_is_from": "the Materials Project"}], "energy_above_that_mixture_meV_per_atom": 11}, "structure": {"cell": {"a": 10.738, "b": 6.823, "c": 16.043, "beta": 100.79}, "sites": [["Ba", "4e", 0, 0.0179, 0.25], ["Ba", "8f", 0.1631, 0.4867, 0.5872], ["B", "8f", 0.1382, 0.3989, 0.8652], ["S", "8f", 0.0774, 0.2087, 0.9286], ["S", "8f", 0.1117, 0.3451, 0.3909], ["S", "8f", 0.2192, 0.316, 0.7818]], "relaxed_in": "r²SCAN+rVV10", "before_relaxation": {"source": "a guess, made by putting other elements into another crystal's structure, and relaxing or resizing it with learned potentials", "space_group": "C2/c", "cell": {"a": 10.815, "b": 6.858, "c": 16.182, "beta": 100.64}, "sites": [["Ba", "4e", 0, 0.0118, 0.25], ["Ba", "8f", 0.1631, 0.4908, 0.5871], ["B", "8f", 0.1398, 0.4074, 0.8649], ["S", "8f", 0.0785, 0.2173, 0.9268], ["S", "8f", 0.1133, 0.339, 0.3912], ["S", "8f", 0.2206, 0.3238, 0.7825]]}}, "notes_on_the_results": {"notes": ["Through its 8 S, Ba1 shares faces with 2 Ba, edges with 4 Ba and 2 B, and corners with 8 Ba and 4 B. Through its 8 S, Ba2 shares faces with 2 Ba, edges with 4 Ba and 3 B, and corners with 8 Ba and 2 B. Through its 3 S, B shares edges with 4 Ba, and corners with 4 Ba.", "The relaxed crystal is itself among the listed phases, one built by analogy with a form of Sr₃B₂S₆.", "No moments survive from a start with parallel spins.", "The band gap is indirect, from a point near k = (0.39, 0, 0.33) to Γ. At their nearest, the two edges' k-points lie 0.29 Å⁻¹ apart. The least direct gap lies at Γ. Here k is in the reciprocal axes of the conventional cell."]}, "run_times": {"relaxation_and_ground_state": ["The learned potential PET-MAD, first guess at the structure, which DFT may not use (22 atoms): 15 s on 4 vCPUs (AMD EPYC).", "r²SCAN+rVV10 single point, 2 runs (22 atoms): 11 s (24 k-points, spin-polarised) and 12 s (72 k-points) on 16 vCPUs (AMD EPYC).", "r²SCAN+rVV10 relaxation (22 atoms, 24 k-points, 5 steps): 15 s on 16 vCPUs (AMD EPYC).", "r²SCAN+rVV10 single point with band energies, 2 runs (22 atoms, 24 k-points): 8 s (bands at 15 k-points) and 18 s (bands at 53 k-points) on 16 vCPUs (AMD EPYC).", "Together these used 18 vCPU-minutes."]}}